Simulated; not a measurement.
{"formula": "Mg2MnPd8", "space_group": "C2/m", "property": "Bader charges", "method": {"name": "r²SCAN, with Bader's analysis of the density", "program": "our DFT code", "known_error": "In our tests on over 100 crystals, our DFT code's and VASP's mean charges of an element differed by 0.01 e in the median, and by about 0.3 e at most, in perchlorates, where our DFT code's match a calculation with all the electrons."}, "notes": ["Sites are numbered by element in the order of the structure's list, and are given only where an element's atoms differ by 0.05 e or more.", "A Bader charge is not an oxidation state: in a salt it's usually smaller, and in an alloy it also counts how the atoms share the space.", "Our own script averages the atoms' charges, and gives any maximum of the density on a bond between two like atoms of a non-metal or metalloid to those atoms.", "Electrons between the atoms, as in an electride, count as an atom's unless the density has a maximum there.", "The remaining notes are on the crystal's structure and ground state.", "r²SCAN can give a metal moments that are too large, or that the real one lacks, and can choose the wrong order."], "values": {"mean_charges_e": {"Mg": 1.6, "Mn": 0.96, "Pd": -0.52}, "charges_of_unlike_sites_e": {"Pd1": -0.59, "Pd2": -0.53, "Pd3": -0.61, "Pd4": -0.34}, "mean_basin_volumes_Å3": {"Mg": 5.4, "Mn": 11.1, "Pd": 18.1}}, "structure": {"cell": {"a": 13.966, "b": 4.008, "c": 6.209, "beta": 106.37}, "sites": [["Mg", "4i", 0.2768, 0, 0.3475], ["Mn", "2a", 0, 0, 0], ["Pd", "4i", 0.0946, 0, 0.4544], ["Pd", "4i", 0.1782, 0, 0.9115], ["Pd", "4i", 0.3598, 0, 0.8134], ["Pd", "4i", 0.4583, 0, 0.2725]], "relaxed_in": "r²SCAN", "starting_structure": "a calculated one from the Alexandria database"}, "ground_state": {"method": "r²SCAN", "program": "our DFT code", "energy_above_hull_meV_per_atom": 22, "magnetic_order": "antiferromagnetic"}, "run_times": {"this_property": ["Our DFT code, r²SCAN single point with Bader charges (22 atoms, 288 k-points, spin-polarised): 92 s on 16 vCPUs (AMD EPYC)."]}}